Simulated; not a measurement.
{"formula": "BaV2O6·H2O", "space_group": "P2_12_12_1", "property": "an insulator's gap by GW with its levels iterated, and r²SCAN's screening held", "method": {"name": "evGW₀, starting from the crystal as relaxed in r²SCAN", "program": "VASP 6.6.1; our DFT code", "as_run": ["evGW₀, by VASP on top of our DFT code's G₀W₀, on the structure that r²SCAN relaxed in our DFT code, without spin–orbit coupling or phonons. The levels in G are iterated, while the orbitals and the screening stay r²SCAN's."], "by_quantity": ["band gap, least direct gap: evGW₀"], "in_general": "The quasiparticle levels are put back into the Green's function until they reproduce themselves, while the orbitals and the screening stay r²SCAN's. That suits s and p semiconductors, and fails where r²SCAN's bands are poor. Spin–orbit coupling and phonons are left out. On nine simple solids it missed measured gaps, with phonons' effect removed, by 0.1 eV on average and 0.4 at worst. Those tests extrapolated the basis, where this calculation takes our DFT code's correction for it, and their errors needn't hold where compact d or f levels form a band edge. Our DFT code calculates the first step and VASP the further cycles. Our own scripts extrapolate the first step in k-points, apply our DFT code's correction for the incomplete basis, add the cycles' change, and interpolate onto denser bands."}, "notes": ["evGW₀, by VASP on top of our DFT code's G₀W₀, on the structure that r²SCAN relaxed in our DFT code, without spin–orbit coupling or phonons. The levels in G are iterated, while the orbitals and the screening stay r²SCAN's."], "caution": "Some of these results are doubtful; see the notes after them.", "structure": {"cell": {"a": 7.39, "b": 8.996, "c": 9.797}, "sites": [["Ba", "4a", 0.237, 0.1051, 0.4737], ["V", "4a", 0.0308, 0.7708, 0.6769], ["V", "4a", 0.2215, 0.4971, 0.4918], ["O", "4a", 0.0075, 0.2373, 0.6607], ["O", "4a", 0.0558, 0.5956, 0.5911], ["O", "4a", 0.1023, 0.3818, 0.3954], ["O", "4a", 0.1051, 0.8598, 0.3353], ["O", "4a", 0.1419, 0.6041, 0.0848], ["O", "4a", 0.1573, 0.3734, 0.8896], ["O", "4a", 0.2139, 0.8733, 0.6705], ["H", "4a", 0.0156, 0.8719, 0.2628], ["H", "4a", 0.152, 0.7599, 0.3258]], "relaxed_in": "r²SCAN", "starting_structure": "one from the Crystallography Open Database (Avtamonova et al., Izvestiya Akademii Nauk SSSR, Neorganicheskie Materialy, 1988), to which we added H by geometry"}, "values": {"band_gap_by_evGW₀_in_eV": 5.97, "least_direct_gap_by_evGW₀_in_eV": 6.01}, "notes_on_the_results": {"notes": ["Band gap by evGW₀: 5.97 eV, indirect, from Γ to the zone-boundary point k = (0.5, 0.5, 0). The least direct gap is 6.01 eV, at the zone-boundary point k = (0.5, 0.5, 0). Other k-points, in another valley or along a flat band, lie so near an edge in energy that whether the gap is direct is too close to tell. Taken at face value, the valence band is 0.04 eV lower at the zone-boundary point k = (0.5, 0.5, 0) than at Γ, and the conduction band is 0.02 eV higher at the zone-boundary point k = (0, 0, 0.5) than at the zone-boundary point k = (0.5, 0.5, 0). Here k is in the reciprocal axes of the conventional cell.", "Between the two edge states r²SCAN gives a gap of 3.53 eV, one step of GW from it gives 5.38 and evGW₀ gives 5.97.", "One step keeps only the share Z of the correction, 0.74 at the top and 0.75 at the bottom.", "Convergence: the first step is our DFT code's, extrapolated in its k-mesh, and with that program's own correction for its incomplete basis, which VASP's cycles lack. What the cycles add to it is VASP's, on 2 k-points with the screening cut off at 100 eV. The numerical error is about ±0.29 eV, its largest part from the first step. That error's share from the basis isn't measured for this crystal, but is taken as 40% of G₀W₀'s correction for it, and at least 0.25 eV, with more for the cycles.", "The compact d levels of V converge very slowly with the basis in GW, so where they form a band edge, the gap rests on our DFT code's correction for that basis, and may be off by a few tenths of an eV. But its accuracy isn't established for V, where the error may be larger."], "on_the_method": {"caveats": ["The compact d levels of V converge very slowly with the basis in GW, so where they form a band edge, the gap rests on our DFT code's correction for that basis, and may be off by a few tenths of an eV. But its accuracy isn't established for V, where the error may be larger.", "The numerical error is about ±0.29 eV, its largest part from the first step. That error's share from the basis isn't measured for this crystal, but is taken as 40% of G₀W₀'s correction for it, and at least 0.25 eV, with more for the cycles."], "uncertainty_of_the_calculation": {"band gap": "0.29 eV"}}}, "run_times": {"this_calculation": ["Our DFT code, G₀W₀@r²SCAN quasiparticle energies with their ground state (48 atoms, 4 k-points, 1,639 bands, 100 eV screening cutoff): 55 s on 16 vCPUs (AMD EPYC).", "Our DFT code, G₀W₀@r²SCAN quasiparticle energies with their ground state (48 atoms, 12 k-points, 1,639 bands, 100 eV screening cutoff): 4.5 min on 60 vCPUs (AMD EPYC).", "Our DFT code, G₀W₀@r²SCAN quasiparticle energies without the basis correction, with their ground state (48 atoms, 12 k-points, 1,639 bands, 100 eV screening cutoff): 5.1 min on 16 vCPUs (Intel Xeon).", "Our DFT code, G₀W₀@r²SCAN quasiparticle energies with the basis correction, with their ground state (48 atoms, 12 k-points, 1,032 bands, 100 eV screening cutoff): 3.9 min on 16 vCPUs (Intel Xeon).", "Our DFT code, r²SCAN single point with band energies (48 atoms, 3×3×3 k-mesh, bands at 4 k-points): 19 s on 16 vCPUs (Intel Xeon)."]}}